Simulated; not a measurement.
{"formula": "La2TiPt3Si4", "space_group": "P-4m2", "property": "optical response and colour of a metal", "method": {"name": "r²SCAN", "program": "dft", "known_error": "In our tests on 21 metals, its reflectance near 633 nm missed the measured one by 4 percentage points in the median, but by 19 to 28 in copper, TiN and AuAl₂, and in an earlier test by 38 in VN."}, "notes": ["The spectrum is that of independent particles, without local fields or spin–orbit coupling. The free electrons' damping isn't calculated, but taken as 0.1 eV. The transitions between bands are smeared by 0.1 eV, and their lifetimes, which would smooth peaks and dips, are left out.", "A reflectance is a flat surface's at normal incidence, and the colour is that of its mirror reflection in daylight. They and ε are means over polarisations. The film is free-standing and has that mean ε, and the sunlight is AM1.5G. The sphere is far smaller than the wavelength, and a value for a range is a mean over photon energy.", "r²SCAN misplaces the f levels of La, so the transitions from or to them are unreliable.", "The lowest plasmon is taken as the first energy at which ε₁ rises through zero with an ε₂ under 2, or under 5 if that zero is sharp. The strongest peak of energy loss can lie far higher. Over 8 eV ε₁ often grazes zero, so the plasmon can be many eV wide, and another zero could have counted. Its energy hasn't been tested against measurement."], "structure": {"cell": {"a": 4.241, "c": 10.357}, "sites": [["La", "2g", 0, 0.5, 0.2591], ["Ti", "1a", 0, 0, 0], ["Pt", "1b", 0.5, 0.5, 0], ["Pt", "2g", 0, 0.5, 0.6163], ["Si", "1c", 0.5, 0.5, 0.5], ["Si", "1d", 0, 0, 0.5], ["Si", "2g", 0, 0.5, 0.8603]], "relaxed_in": "r²SCAN", "starting_structure": "a calculated one from the Alexandria database"}, "values": {"unscreened_plasma_energy_of_free_electrons_eV": 3.15, "least_unscreened_plasma_energy_over_polarisations_eV": 1.01, "polarisation_of_plasmon_and_onset": "across c", "lowest_plasmon_eV": 16.0, "interband_onset_eV": null, "reflectance_percent": {"450 nm": 46, "550 nm": 51, "633 nm": 49, "650 nm": 50}, "permittivity_at_633_nm": {"ε1": 2.3, "ε2": 17}, "interband_ε2": {"0.5 eV": 31, "0.75 eV": 31, "1 eV": 30, "1.25 eV": 22, "1.5 eV": 27, "2 eV": 17, "3 eV": 11, "5 eV": 8.7}, "colour_CIELAB": {"L*": 76, "a*": -3, "b*": 5, "C*": 6}, "sunlight_absorbed_by_an_opaque_piece_percent": 47, "daylight_through_a_10_nm_film_percent": 25, "width_of_hyperbolic_range_eV": 0.0, "absorption_of_a_small_sphere_in_water_um2_per_um3": {"400 to 700 nm": 17, "700 to 1350 nm": 5.5}, "mean_interband_ε2_from_800_to_2500_nm": 27}, "ground_state": {"method": "r²SCAN", "program": "dft", "energy_above_hull_meV_per_atom": 12, "magnetic_order": "none"}, "notes_on_the_results": {"notes": ["The free electrons' plasma energy is 3.15 eV (3.8 across c and 1.0 along c). The plasmon is given for light polarised across c, where the crystal conducts best. That polarisation's ε₁ first rises through zero at 1.23 eV, but with an ε₂ of 19 that is too damped to count as a plasmon. The lowest zero that is sharp, or has little loss, is the plasmon at 16.00 eV.", "For light polarised across c, the ε₂ of the transitions between bands is already over 1 at 0.3 eV, the lowest energy that is looked at, so no onset is given. A clear window, in which it stays under 1 just above the plasmon, is looked for only where the plasmon lies under 5 eV.", "At 633 nm, depending on the polarisation, it reflects 48% across c and 52% along c, a contrast of 4 points.", "The absorption of a small sphere of it in water has no strong, clear peak between 0.5 and 5 eV, but rises to 51 μm² per μm³ by 5 eV. The sphere's plasmon needs ε₁ near −3.5 and a small ε₂.", "From 6.52 eV to 7.55 eV, ε₁ is negative for one polarisation and positive for another, and that is the widest of several such stretches. But to count as hyperbolic it has to be larger in size than ε₂ in both, and no such range is 0.05 eV wide. Within that stretch it comes nearest at 7.28 eV, where ε is 0.72 + 6.8i across c and −1.3 + 5.6i along c."]}, "run_times": {"this_property": ["r²SCAN single point with independent-particle optics (10 atoms, 300 k-points, 75-point k-mesh for the optics, 152 bands, k·p interpolation between the k-points): 89 s on 4 vCPUs (AMD EPYC)."]}}